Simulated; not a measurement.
{"formula": "K2NaMoO4", "space_group": "I-4", "property": "band gap", "method": {"name": "HSE06, without phonons or spin–orbit coupling", "program": "dft", "known_error": "In our one test on a magnet of a 4d or 5d metal HSE06's gap was about 2 eV wider than the measured one, and in 44 magnetic insulators of 3d metals it missed by 0.7 eV on average."}, "notes": ["Whether the gap is direct is judged in the zone of the magnetic cell, which is twice as large as the crystal's primitive cell and folds its bands.", "An atomic sphere holds only a third to three quarters of a 4d or 5d ion's spin.", "The remaining notes are on the crystal's structure and ground state.", "The gap in r²SCAN+U may be too narrow, but a U on Mo or W can also open a gap in a crystal that is really a metal.", "r²SCAN+U can choose the wrong magnetic order, or give one to a crystal that really has none.", "A U can give moments to a compound with one d electron that really has none, as it does the metal SrVO₃, and VO₂, whose ions really pair."], "caution": "Some of these results are doubtful; see the notes after them.", "structure": {"cell": {"a": 6.081, "c": 7.517}, "sites": [["K", "2a", 0, 0, 0], ["K", "2c", 0, 0.5, 0.25], ["Na", "2b", 0, 0, 0.5], ["Mo", "2d", 0, 0.5, 0.75], ["O", "8g", 0.1645, 0.287, 0.6388]], "relaxed_in": "r²SCAN+U (U = 2.7 eV on Mo)", "starting_structure": "a calculated one from the Alexandria database"}, "values": {"band_gap_eV": 2.23, "gap_type": "indirect", "least_direct_gap_eV": 2.27, "sizes_of_the_largest_moments_within_atomic_spheres_μB": {"Mo": 0.39}}, "ground_state": {"method": "r²SCAN+U", "program": "dft", "energy_above_hull_meV_per_atom": 32, "band_gap_eV": 1.89, "magnetic_order": "antiferromagnetic"}, "notes_on_the_results": {"notes": ["HSE06 can hold up moments and open a false gap in a compound of a 4d or 5d metal that is really a metal, as many ruthenates and molybdates are."]}, "run_times": {"this_property": ["HSE06 single point with band energies, 2 runs (16 atoms, 30 k-points, bands at 4 k-points, spin-polarised): 60 to 77 s each on 16 vCPUs (Intel Xeon).", "PBEsol+U single point, 2 runs (16 atoms, 8 k-points, spin-polarised): 7 to 14 s each on 4 vCPUs (Intel Xeon).", "PBEsol+U search for the lowest filling of the orbitals (16 atoms, 8 k-points, spin-polarised, light settings): 19 s on 4 vCPUs (Intel Xeon).", "Together these used 39 vCPU-minutes."]}}